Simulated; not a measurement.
{"formula": "BaSr3Ga", "space_group": "Pm-3m", "property": "Bader charges", "method": {"name": "r²SCAN, with Bader's analysis of the density", "program": "our DFT code", "known_error": "In our tests on over 100 crystals, our DFT code's and VASP's mean charges of an element differed by 0.01 e in the median, and by about 0.3 e at most, in perchlorates, where our DFT code's match a calculation with all the electrons."}, "notes": ["A Bader charge is not an oxidation state: in a salt it's usually smaller, and in an alloy it also counts how the atoms share the space.", "Our own script averages the atoms' charges, and gives any maximum of the density on a bond between two like atoms of a non-metal or metalloid to those atoms.", "Electrons between the atoms, as in an electride, count as an atom's unless the density has a maximum there."], "caution": "The crystal's structure or ground state is in some doubt; see the notes after the results.", "values": {"mean_charges_e": {"Ba": 0.23, "Sr": 1.05, "Ga": -3.38}, "mean_basin_volumes_Å3": {"Ba": 66.9, "Sr": 33.6, "Ga": 91.5}}, "structure": {"cell": {"a": 6.376}, "sites": [["Ba", "1a", 0, 0, 0], ["Sr", "3c", 0, 0.5, 0.5], ["Ga", "1b", 0.5, 0.5, 0.5]], "relaxed_in": "r²SCAN", "starting_structure": "a calculated one from the Alexandria database"}, "ground_state": {"method": "r²SCAN", "program": "our DFT code", "energy_above_hull_meV_per_atom": 85, "magnetic_order": "ferromagnetic", "kind_of_order_is_decided_in_this_method": false}, "notes_on_the_results": {"notes": ["The remaining notes are on the crystal's structure and ground state.", "The magnetic order is undecided, since a rougher run with opposed spins, which are slight within the atomic spheres, ended near or below parallel spins and wasn't followed up. DFT often gives a metal weak moments that the real one lacks, so this one's may not be real."]}, "run_times": {"this_property": ["Our DFT code, r²SCAN single point with Bader charges, 2 runs (5 atoms, 500 k-points, spin-polarised): 74 s each on 4 vCPUs (Intel Xeon)."]}}